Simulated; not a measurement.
{"material": "NbN on BAs(110)", "family": "semiconductors under one contact", "design": {"semiconductor": "BAs", "face": "(110)", "contact": "NbN"}, "name": "NbN on BAs(110)", "semiconductor": "BAs", "semiconductor_face": "(110)", "contact": "NbN", "contact_structure": "rock salt", "contact_space_group": "Fm-3m", "spin": "none, so any magnetic order is left out", "terminating_element": null, "segregated_element": null, "method": "Periodic cells of alternating semiconductor and contact, each with two interfaces and its own orientation of the contact, which takes the strain. The learned potential PET-MAD chose each cell's endings and arrangement. Our DFT code then relaxed all but the semiconductor's middle in r²SCAN (PAW, 480 eV). A barrier joins r²SCAN's Fermi level to the bulk's HSE06 band edges through the electrostatic potential in that middle, with spin–orbit coupling in the valence edge. It and the interface energy are means of the cell's two interfaces. The interface energy is against the bulk semiconductor and a bulk supercell of the strained contact that is free to distort, at the chemical potentials given, which are in the middle of any range that is left free, and against the pure element for any added atoms. That supercell has the area in which the cell was searched, and is at least 8 Å thick. The interface energy with no reservoir has each cell at the potentials that favour it least, of those that the two crystals allow. A relaxation has settled once its forces are under 0.12 eV/Å and the next step promises under 0.03 eV, or once they are under 0.35 eV/Å and two steps have gained under 0.03 eV.", "check_against_measurements": {"summary": "The calculated electron barriers were compared with 84 published values, for cleanly laid metals and a few silicides on 16 semiconductors, and their difference between two semiconductors under one contact was 0.42 eV off (root mean square), or 0.38 eV without two partly finished cases. Diamond, SiC, GaN and ZnO were then set aside, as their barriers had been 0.6 to 1.2 eV off in separate checks of changing the contact, and on the other eleven it was 0.30 eV off, against 0.58 eV for predicting none, with barriers that were 0.16 eV too low on average, and nearly 0.4 eV on ZnS, ZnTe and CdTe. The difference between two contacts on one III–V crystal was worse than predicting none, and so was that between two nitrides or other such compounds on Si or Ge. On Ge, counting a later comparison, six of the seven contacts that were calculated under 0.35 eV measure 0.49 to 0.60. The ordered alloys, InAs, GaSb, AlSb, AlP, BP, BAs, BeTe, CdSe, the polar faces of CdS, compound contacts on any of these but Si and Ge, hole barriers, interface energies and the effect of changing the face are unchecked.", "properties": {"electron barrier": {"bar": "missed, with an error in a change of 0.42 eV, against a bar of 0.40 and 1.50 for predicting no change, once two partly finished cases are counted", "least_change_taken_as_resolved": "0.45 eV"}}, "failed": {"a barrier's change between two contacts on one III–V crystal": "an error in a change of 0.22 eV, against a bar of 0.40 and 0.17 for predicting no change", "a barrier's change between two nitrides or other such compounds on Si or Ge": "an error in a change of 0.36 eV, against a bar of 0.40 and 0.26 for predicting no change"}}, "notes": ["with one cell, the barrier is that of the arrangement found, and another search could give a different one", "arsenic's chemical potential is against its layers as r²SCAN relaxed them, which lie much further apart than in grey arsenic", "every interface is clean and at 0 K; the search lets the outer 3 to 4 Å of each crystal mix, which for a reactive metal can take up most or all of the contact, as that may be only 11 Å thick", "the search is short and can miss the lowest arrangement, and the barriers have no image lowering or band bending", "the k-mesh is shifted to leave out the zone's centre, so states at a band's very edge aren't sampled; a negative barrier means that the Fermi level lies in the band, and its size is rough", "VASP supplied the band edges' small steps from the k-mesh to the true extrema, and the spin–orbit shift"], "caution": "Some of these results are doubtful; see the notes after them.", "electron_barrier_eV": 1.54, "hole_barrier_eV": 0.22, "hse06_band_gap_eV": 1.76, "interface_energy_J_per_m2": 1.76, "interface_energy_with_no_reservoir_J_per_m2": 2.32, "values_are": "means over the cells", "cells_without_a_result": 0, "barrier_standard_error_eV": 0.14, "barrier_standard_error_is": "from the 0.14 eV by which such a contact's cells usually scatter", "chemical_potentials_against_the_elements_eV": {"B": -0.1, "As": -0.1, "Nb": -1.11, "N": -1.11}, "cells": [{"contact_face": "(110)", "contact_strains_percent": [-6.0, -6.0], "area_angstrom2": 48.6, "formula": "As45B44N30Nb27", "electron_barrier_eV": 1.54, "hole_barrier_eV": 0.22, "interface_energy_J_per_m2": 1.76, "rough_electron_barriers_at_the_semiconductors_upper_and_lower_faces_from_the_field_in_its_middle_eV": [1.46, 1.62], "k_mesh": [4, 4, 1], "largest_force_eV_per_angstrom": 0.127, "relaxation_settled": true, "thickest_mixed_layer_angstrom": 0.2, "contact_atoms": 57, "contact_atoms_over_3.6_angstrom_from_the_semiconductors": 33, "structure_from_the_learned_potential": {"lattice_angstrom": [[3.384, 4.786, 0.0], [-6.769, 4.786, 0.0], [1.943, -0.63, 38.209]], "species": ["N", "N", "N", "N", "Nb", "Nb", "Nb", "Nb", "Nb", "N", "N", "N", "N", "As", "B", "B", "As", "As", "B", "As", "B", "As", "B", "B", "As", "B", "As", "B", "As", "As", "B", "As", "B", "As", "B", "B", "As", "B", "As", "B", "As", "B", "As", "B", "As", "B", "As", "B", "As", "B", "As", "B", "As", "B", "As", "B", "As", "B", "As", "B", "As", "B", "As", "B", "As", "B", "As", "B", "As", "B", "As", "B", "As", "B", "As", "B", "As", "B", "As", "As", "B", "B", "As", "B", "As", "B", "As", "As", "B", "As", "B", "As", "B", "B", "B", "As", "As", "As", "As", "B", "As", "Nb", "B", "N", "Nb", "N", "Nb", "N", "N", "Nb", "Nb", "N", "Nb", "N", "N", "N", "N", "N", "Nb", "Nb", "Nb", "Nb", "N", "N", "N", "N", "Nb", "Nb", "Nb", "Nb", "N", "N", "N", "N", "Nb", "Nb", "Nb", "Nb", "N", "N", "N", "N", "Nb", "Nb", "Nb", "Nb"], "cartesian_positions_angstrom": [[1.272, 4.27, -15.339], [-3.779, 4.138, -15.168], [-0.568, 1.835, -15.2], [-2.176, 6.668, -15.126], [-5.597, 5.474, -15.054], [-0.436, 5.266, -14.968], [-4.068, 7.716, -14.83], [-1.858, 3.095, -14.173], [-1.368, 7.899, -13.667], [-4.882, 6.624, -13.464], [-3.12, 8.962, -13.421], [-0.549, 4.221, -13.26], [-3.154, 3.626, -12.684], [-1.695, 1.249, -12.028], [-6.751, 4.792, -12.065], [-0.078, 4.81, -11.971], [-1.721, 6.088, -11.74], [-5.027, 5.929, -11.761], [-3.297, 4.701, -11.708], [-0.008, 3.589, -10.235], [-1.682, 2.349, -10.22], [-3.382, 8.417, -10.22], [1.71, 2.439, -10.178], [-1.706, 7.217, -10.06], [-3.36, 3.565, -10.004], [-0.001, 4.778, -8.513], [1.696, 5.978, -8.5], [-0.002, 0.013, -8.502], [-5.068, 5.991, -8.476], [-1.692, 5.991, -8.414], [-3.371, 4.791, -8.385], [-0.0, 3.592, -6.797], [-1.69, 2.385, -6.788], [-3.377, 8.383, -6.792], [1.695, 2.402, -6.782], [-1.686, 7.18, -6.737], [-3.381, 3.59, -6.723], [-3.382, 4.79, -5.054], [-1.69, 5.982, -5.062], [0.002, -0.001, -5.088], [-5.076, 5.989, -5.083], [0.001, 4.781, -5.088], [-1.69, 1.196, -5.087], [-1.692, 7.18, -3.384], [-3.384, 3.59, -3.384], [-5.077, 7.18, -3.384], [-3.384, 8.376, -3.384], [-1.692, 2.393, -3.384], [0.0, 3.59, -3.384], [-3.384, 4.786, -1.692], [-1.692, 5.983, -1.692], [-6.769, 4.786, -1.692], [-5.077, 5.983, -1.692], [0.0, 4.786, -1.692], [-1.692, 1.197, -1.692], [-1.692, 7.18, 0.0], [-3.384, 3.59, 0.0], [1.692, 2.393, 0.0], [-3.384, 8.376, 0.0], [-1.692, 2.393, 0.0], [0.0, 3.59, 0.0], [-3.384, 4.786, 1.692], [-1.692, 5.983, 1.692], [0.0, 0.0, 1.692], [-5.077, 5.983, 1.692], [0.0, 4.786, 1.692], [1.692, 5.983, 1.692], [-1.692, 7.18, 3.384], [-3.384, 3.59, 3.384], [-5.077, 7.18, 3.384], [-3.384, 8.376, 3.384], [-1.692, 2.393, 3.384], [0.0, 3.59, 3.384], [-3.386, 4.782, 5.09], [-1.694, 5.985, 5.077], [-0.004, -0.002, 5.077], [-5.078, 5.981, 5.083], [-0.002, 4.785, 5.066], [-1.696, 1.197, 5.071], [-0.004, 3.585, 6.748], [-1.697, 2.39, 6.757], [-1.695, 7.184, 6.765], [-3.391, 8.376, 6.769], [1.689, 2.384, 6.782], [-3.384, 3.594, 6.798], [-0.013, 4.808, 8.413], [1.676, 5.98, 8.437], [-1.697, 5.997, 8.454], [3.372, 4.781, 8.468], [-5.073, 5.95, 8.474], [-3.376, 4.783, 8.52], [-0.012, 3.578, 10.03], [-1.756, 2.412, 10.093], [1.691, 2.403, 10.116], [-1.647, 7.2, 10.128], [-3.376, 8.365, 10.149], [-3.392, 3.676, 10.3], [-1.655, 1.339, 11.843], [-1.62, 6.108, 11.845], [3.25, 4.707, 11.914], [-5.258, 6.193, 12.002], [-0.088, 3.54, 12.64], [0.007, 5.89, 12.918], [-3.688, 8.679, 13.09], [-3.432, 4.829, 13.235], [-1.825, 3.588, 13.481], [-4.366, 7.444, 14.369], [-4.469, 3.596, 14.593], [0.646, 3.59, 14.728], [-6.175, 4.84, 14.756], [-2.735, 2.41, 14.857], [-2.79, 6.055, 14.763], [-0.997, 4.853, 14.956], [-1.04, 1.253, 15.014], [-1.955, 3.594, 16.527], [-5.298, 6.022, 16.51], [-0.176, 6.07, 16.64], [-3.567, 8.435, 16.326], [-1.854, 7.269, 16.218], [1.442, 4.738, 16.438], [-3.656, 4.79, 16.303], [-0.144, 2.529, 16.461], [-1.05, 1.26, 18.02], [-4.456, 3.621, 18.012], [0.628, 3.635, 18.246], [-2.759, 6.032, 18.071], [-1.097, 4.779, 18.106], [-4.397, 7.315, 18.037], [-2.721, 2.502, 18.309], [-6.166, 4.781, 18.212], [-3.659, 8.336, 19.829], [-0.28, 5.948, 19.787], [-5.25, 6.1, 19.681], [-1.835, 3.75, 19.894], [-0.294, 2.354, 19.834], [-3.668, 4.737, 19.804], [1.537, 4.921, 19.766], [-1.841, 7.325, 19.783], [-2.759, 6.017, 21.423], [0.655, 3.679, 21.388], [-4.483, 3.589, 21.522], [-1.093, 1.21, 21.508], [-6.156, 4.874, 21.36], [-2.739, 2.406, 21.373], [-4.52, 7.147, 21.534], [-1.078, 4.775, 21.722]]}, "structure_relaxed_in_r2scan": {"lattice_angstrom": [[3.384, 4.786, 0.0], [-6.769, 4.786, 0.0], [1.906, -0.554, 38.304]], "species": ["N", "N", "N", "N", "Nb", "Nb", "Nb", "Nb", "Nb", "N", "N", "N", "N", "As", "B", "B", "As", "As", "B", "As", "B", "As", "B", "B", "As", "B", "As", "B", "As", "As", "B", "As", "B", "As", "B", "B", "As", "B", "As", "B", "As", "B", "As", "B", "As", "B", "As", "B", "As", "B", "As", "B", "As", "B", "As", "B", "As", "B", "As", "B", "As", "B", "As", "B", "As", "B", "As", "B", "As", "B", "As", "B", "As", "B", "As", "B", "As", "B", "As", "As", "B", "B", "As", "B", "As", "B", "As", "As", "B", "As", "B", "As", "B", "B", "B", "As", "As", "As", "As", "B", "As", "Nb", "B", "N", "Nb", "N", "Nb", "N", "N", "Nb", "Nb", "N", "Nb", "N", "N", "N", "N", "N", "Nb", "Nb", "Nb", "Nb", "N", "N", "N", "N", "Nb", "Nb", "Nb", "Nb", "N", "N", "N", "N", "Nb", "Nb", "Nb", "Nb", "N", "N", "N", "N", "Nb", "Nb", "Nb", "Nb"], "cartesian_positions_angstrom": [[1.252, 4.243, -15.338], [-3.849, 4.063, -15.173], [-0.651, 1.796, -15.23], [-2.138, 6.669, -15.09], [-5.614, 5.482, -15.083], [-0.45, 5.208, -14.858], [-4.072, 7.671, -14.887], [-1.918, 3.065, -14.222], [-1.445, 7.9, -13.558], [-4.878, 6.55, -13.506], [-3.175, 8.918, -13.407], [-0.588, 4.15, -13.207], [-3.209, 3.653, -12.701], [-1.715, 1.225, -12.035], [-6.753, 4.787, -12.055], [-0.097, 4.778, -11.954], [-1.722, 6.038, -11.69], [-5.036, 5.923, -11.766], [-3.309, 4.702, -11.693], [-0.013, 3.576, -10.214], [-1.69, 2.338, -10.212], [-3.39, 8.416, -10.2], [1.707, 2.43, -10.165], [-1.706, 7.225, -10.041], [-3.358, 3.561, -9.995], [-0.001, 4.774, -8.495], [1.697, 5.969, -8.49], [-0.0, 0.01, -8.487], [-5.069, 5.992, -8.468], [-1.689, 5.984, -8.405], [-3.375, 4.795, -8.376], [-0.002, 3.588, -6.787], [-1.695, 2.387, -6.783], [-3.379, 8.38, -6.783], [1.693, 2.399, -6.775], [-1.688, 7.181, -6.732], [-3.382, 3.59, -6.72], [-3.383, 4.79, -5.052], [-1.69, 5.981, -5.059], [0.002, -0.003, -5.084], [-5.076, 5.987, -5.078], [0.001, 4.781, -5.084], [-1.688, 1.194, -5.084], [-1.692, 7.18, -3.384], [-3.384, 3.59, -3.384], [-5.077, 7.18, -3.384], [-3.384, 8.376, -3.384], [-1.692, 2.393, -3.384], [0.0, 3.59, -3.384], [-3.384, 4.786, -1.692], [-1.692, 5.983, -1.692], [-6.769, 4.786, -1.692], [-5.077, 5.983, -1.692], [0.0, 4.786, -1.692], [-1.692, 1.197, -1.692], [-1.692, 7.18, 0.0], [-3.384, 3.59, 0.0], [1.692, 2.393, 0.0], [-3.384, 8.376, 0.0], [-1.692, 2.393, 0.0], [0.0, 3.59, 0.0], [-3.384, 4.786, 1.692], [-1.692, 5.983, 1.692], [0.0, 0.0, 1.692], [-5.077, 5.983, 1.692], [0.0, 4.786, 1.692], [1.692, 5.983, 1.692], [-1.692, 7.18, 3.384], [-3.384, 3.59, 3.384], [-5.077, 7.18, 3.384], [-3.384, 8.376, 3.384], [-1.692, 2.393, 3.384], [0.0, 3.59, 3.384], [-3.386, 4.785, 5.084], [-1.694, 5.985, 5.075], [-0.004, -0.0, 5.073], [-5.079, 5.981, 5.08], [-0.003, 4.788, 5.066], [-1.694, 1.195, 5.063], [-0.007, 3.588, 6.749], [-1.697, 2.392, 6.744], [-1.696, 7.186, 6.76], [-3.39, 8.373, 6.76], [1.684, 2.392, 6.776], [-3.384, 3.59, 6.782], [-0.013, 4.815, 8.416], [1.68, 5.98, 8.414], [-1.701, 5.991, 8.439], [3.372, 4.778, 8.45], [-5.075, 5.951, 8.458], [-3.381, 4.782, 8.491], [-0.011, 3.577, 10.052], [-1.751, 2.411, 10.067], [1.676, 2.388, 10.114], [-1.649, 7.198, 10.122], [-3.391, 8.356, 10.136], [-3.391, 3.665, 10.252], [-1.642, 1.36, 11.823], [-1.626, 6.106, 11.85], [3.228, 4.691, 11.896], [-5.261, 6.186, 11.999], [-0.083, 3.548, 12.694], [-0.002, 5.88, 12.917], [-3.662, 8.705, 13.102], [-3.478, 4.817, 13.297], [-1.848, 3.599, 13.488], [-4.409, 7.422, 14.401], [-4.482, 3.662, 14.655], [0.638, 3.611, 14.769], [-6.274, 4.864, 14.728], [-2.698, 2.476, 14.927], [-2.817, 6.062, 14.782], [-0.993, 4.886, 14.974], [-1.093, 1.268, 15.052], [-1.971, 3.649, 16.624], [-5.321, 6.042, 16.504], [-0.265, 6.094, 16.691], [-3.605, 8.452, 16.392], [-1.895, 7.35, 16.211], [1.399, 4.76, 16.552], [-3.674, 4.834, 16.409], [-0.161, 2.567, 16.518], [-1.106, 1.302, 18.126], [-4.553, 3.586, 18.055], [0.554, 3.648, 18.327], [-2.803, 6.078, 18.139], [-1.166, 4.817, 18.297], [-4.468, 7.309, 18.112], [-2.802, 2.506, 18.385], [-6.228, 4.801, 18.265], [-3.731, 8.331, 19.9], [-0.346, 5.96, 19.937], [-5.304, 6.139, 19.829], [-1.901, 3.779, 20.052], [-0.364, 2.362, 19.936], [-3.71, 4.772, 19.767], [1.482, 4.926, 19.885], [-1.905, 7.358, 19.868], [-2.799, 6.028, 21.496], [0.606, 3.721, 21.558], [-4.524, 3.656, 21.574], [-1.167, 1.234, 21.64], [-6.258, 4.897, 21.438], [-2.779, 2.431, 21.435], [-4.535, 7.168, 21.649], [-1.122, 4.815, 21.896]]}}], "notes_on_the_results": {"notes": ["at this strain the contact's ideal crystal is unstable, and distorts in the cell as it does in the bulk; the interface energy is rough, since a thin film needn't distort just as that bulk does, and each 0.03 eV an atom between them is worth about 0.3 J/m², or 16% of the interface energy", "at hole barriers under 0.23 eV the Fermi level is inside r²SCAN's own valence band, whose holes may hold the barrier up", "the search could add or remove atoms at the chemical potentials given, as if from a reservoir, and the interface energy includes what that gained; had the two crystals been their only source, with pure elements left over, the same cells would give 2.32 J/m², or less if those elements reacted in turn"]}, "run_times": ["structure search with the learned potential PET-MAD (146 atoms): 700 s on 16 vCPUs (AMD EPYC).", "r²SCAN relaxation in our DFT code (146 atoms): 186 s on 16 vCPUs (AMD EPYC).", "r²SCAN single point in our DFT code (146 atoms): 427 s on 16 vCPUs (AMD EPYC).", "relaxation of the strained bulk contact with the learned potential PET-MAD (2 atoms): 17 s on 4 vCPUs (AMD EPYC).", "relaxations of a shaken bulk supercell with the learned potential PET-MAD (48 atoms): 39 s on 16 vCPUs (Intel Xeon).", "r²SCAN relaxation of a bulk supercell of the contact in our DFT code (48 atoms): 107 s on 16 vCPUs (Intel Xeon).", "r²SCAN single point of a bulk supercell of the contact in our DFT code, 2 runs (48 atoms): 33 to 99 s each on 16 vCPUs (AMD EPYC, Intel Xeon).", "r²SCAN single points of the bulk references in our DFT code (2 atoms): 8 s on 16 vCPUs (Intel Xeon)."]}